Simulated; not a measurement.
{"formula": "AcMgSnH", "space_group": "P4/nmm", "property": "band gap", "method": {"name": "HSE06, without phonons or spin–orbit coupling, but for the values that name the coupling", "program": "dft", "known_error": "In our tests HSE06 closed several narrow gaps, of up to 0.3 eV, and an optical one of 0.75 eV. A zero can also be false where the real crystal has a lower symmetry."}, "caution": "The crystal's structure or ground state is in some doubt; see the notes after the results.", "structure": {"origin_choice": 2, "cell": {"a": 4.616, "c": 8.64}, "sites": [["Ac", "2c", 0.25, 0.25, 0.3611], ["Mg", "2a", 0.75, 0.25, 0], ["Sn", "2c", 0.25, 0.25, 0.7907], ["H", "2b", 0.75, 0.25, 0.5]], "relaxed_in": "r²SCAN", "starting_structure": "a calculated one from the Alexandria database"}, "values": {"band_gap_eV": 0.0, "band_gap_with_spin_orbit_eV": 0.0}, "ground_state": {"method": "r²SCAN", "program": "dft", "energy_above_hull_meV_per_atom": 0, "band_gap_eV": 0.0, "band_gap_with_spin_orbit_eV": 0.0, "magnetic_order": "none"}, "notes_on_the_results": {"notes": ["The valence and conduction bands overlap, by at least 0.22 eV.", "When HSE06 is made self-consistent with spin–orbit coupling, any gap is still under 0.05 eV.", "The remaining notes are on the crystal's structure and ground state.", "The ground state's bands, in r²SCAN, touch or overlap only slightly, and that functional can close a real gap."]}, "run_times": {"this_property": ["HSE06 single point with band energies (8 atoms, 72 k-points, bands at 4 k-points): 34 s on 16 vCPUs (Intel Xeon).", "HSE06+SOC single point with band energies (8 atoms, 72 k-points, bands at 1 k-point): 87 min on 32 vCPUs (Intel Xeon).", "Together these used 46 vCPU-hours."]}}